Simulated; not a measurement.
{"formula": "LiNiU2S5", "space_group": "Cmc2_1", "property": "orbital make-up of the electronic states", "method": {"name": "r²SCAN, with Löwdin's projections of the states", "program": "our DFT code", "known_error": "In our tests on 61 crystals, our DFT code and VASP agreed within 0.05 eV on a centre and 1 point on a share nine times in ten, but another choice of orbitals often changes a share by 10 to 60% of itself, and typically moves a centre by 0.1 eV, or by 0.3 for an early metal's d and 0.7 for a metal's p."}, "notes": ["Our DFT code projects the states on free atoms' orbitals, made orthogonal by Löwdin's method, and our own script averages over energy, so counts and shares are approximate.", "A shell's centre is the mean energy of the middle 80% of its filled states, over all its element's atoms, and its marks are the means around their 10% and 90% points. Its count includes its share of the bonds, so a formally empty shell has one too.", "Energies are from the Fermi level, and states are counted down to −12 eV, or −17 for U 6d and S 3p. A shell may have gaps between its marks, so its centre is a mean and needn't be a level. Weight in a distant band can pull a mark far out, and the centre too.", "In reality the 5f states of U are much changed by spin–orbit coupling and by correlation, which are left out, so their figures are only a rough guide.", "Densities of states are of both spins, and are converged to about 5%, except beside narrow peaks and in dips. Those at the Fermi level are averaged over about 0.1 eV, so beside a steep edge they take in its tail.", "The rest of the states lies in shells that aren't named, such as most elements' outer s, or in no orbital, as between the atoms. Most metals' empty p shells aren't projected on, so their neighbours' counts and shares take in part of that weight.", "The d shell of U is wide enough to take in part of the neighbours' states, so its weight in the filled states and at the Fermi level can be too high.", "The remaining notes are on the crystal's structure and ground state.", "A partly filled 5f shell has several states in r²SCAN, and a calculation can end in one that is up to 0.1 eV per atom above the lowest, with another gap and another ranking of the magnetic orders.", "The ground state's moments on uranium are the spins alone, without the orbital moments that spin–orbit coupling brings. The real moments on uranium, and their order, may be quite different, or they may vanish.", "r²SCAN puts the filled 5f levels of uranium too high and the empty ones too low, which can close a gap.", "Without a U, r²SCAN can turn an insulating sulfide or selenide with moments into a metal, as r²SCAN did GaV₄S₈ in our tests, though most such metals had no gap in HSE06 either.", "r²SCAN can give a metal moments that are too large, or that the real one lacks, and can choose the wrong order."], "caution": "The crystal's structure or ground state is in some doubt; see the notes after the results.", "structure": {"cell": {"a": 3.809, "b": 15.851, "c": 11.29}, "sites": [["Li", "4a", 0, 0.1771, 0], ["Ni", "4a", 0, 0.4487, 0.39], ["U", "4a", 0, 0.1226, 0.3108], ["U", "4a", 0, 0.1252, 0.6666], ["S", "4a", 0, 0.0115, 0.9718], ["S", "4a", 0, 0.3065, 0.6578], ["S", "4a", 0, 0.315, 0.3254], ["S", "4a", 0, 0.3347, 0.9886], ["S", "4a", 0, 0.4952, 0.7132]], "relaxed_in": "r²SCAN", "starting_structure": "a calculated one from the Alexandria database"}, "values": {"filled_shells": {"Ni 3d": {"electrons_per_atom": 8.6, "centre_eV": -2.3, "lower_mark_eV": -4.6, "upper_mark_eV": -0.7}, "U 6d": {"electrons_per_atom": 2.3, "centre_eV": null, "lower_mark_eV": null, "upper_mark_eV": -1.6}, "U 5f": {"electrons_per_atom": 2.9, "centre_eV": -0.86, "lower_mark_eV": -3.1, "upper_mark_eV": -0.2}, "S 3p": {"electrons_per_atom": 4.5, "centre_eV": -3.52, "lower_mark_eV": -5.4, "upper_mark_eV": -1.4}}, "states_at_the_fermi_level_per_eV_per_atom": 0.4, "mean_states_per_eV_per_atom_in_ranges_from_the_fermi_level": {"−1.5 to 0 eV": 0.79, "−0.3 to 0 eV": 0.64, "0 to 0.3 eV": 0.31, "0 to 1.5 eV": 0.71}, "shares_at_the_fermi_level_percent": {"U 5f": 62, "Ni 3d": 18, "S 3p": 13, "U 6d": 4, "the rest": 3}, "states_at_the_fermi_level_per_eV_per_atom_of_its_element": {"Ni 3d": 0.66, "U 6d": 0.072, "U 5f": 1.12, "S 3p": 0.09}}, "ground_state": {"method": "r²SCAN", "program": "our DFT code", "energy_above_hull_meV_per_atom": 37, "magnetic_order": "antiferromagnetic", "kind_of_order_is_decided_in_this_method": false}, "notes_on_the_results": {"notes": ["Part of U 6d lies far down, among the s bands, which pull its lower mark down to −13.1 eV, and can pull its centre too, which comes out at −5.22 eV, so neither is given as a value.", "Within 1.5 eV of the Fermi level the density of states, per eV and atom and averaged over about 0.1 eV, is highest (1.42) at +1.00 eV. Within 1.5 eV of the Fermi level it is lowest (0.26) at +0.15 eV.", "The remaining notes are on the crystal's structure and ground state.", "The magnetic order is undecided, since the lowest states are too close to rank with confidence."]}, "run_times": {"this_property": ["Our DFT code, r²SCAN single point with density of states (36 atoms, 108 k-points, 510-point k-mesh for the density of states, spin-polarised): 35 min on 16 vCPUs (Intel Xeon)."]}}